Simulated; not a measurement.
{"formula": "Ca4Mg4O(PO4)4F3", "space_group": "C2", "property": "Bader charges", "method": {"name": "r²SCAN, with Bader's analysis of the density", "program": "our DFT code", "known_error": "In our tests on over 100 crystals, our DFT code's and VASP's mean charges of an element differed by 0.01 e in the median, and by about 0.3 e at most, in perchlorates, where our DFT code's match a calculation with all the electrons."}, "notes": ["Sites are numbered by element in the order of the structure's list, and are given only where an element's atoms differ by 0.05 e or more.", "A Bader charge is not an oxidation state: in a salt it's usually smaller, and in an alloy it also counts how the atoms share the space.", "Our own script averages the atoms' charges, and gives any maximum of the density on a bond between two like atoms of a non-metal or metalloid to those atoms.", "The remaining notes are on the crystal's structure and ground state.", "Where the moments lie on non-metals, the gap in r²SCAN can be far narrower than a hybrid functional's.", "r²SCAN can choose the wrong magnetic order, or give one to a crystal that really has none."], "caution": "The crystal's structure or ground state is in some doubt; see the notes after the results.", "values": {"mean_charges_e": {"Ca": 1.66, "Mg": 1.78, "P": 3.87, "O": -1.56, "F": -0.89}, "charges_of_unlike_sites_e": {"O1": -0.91, "O2": -1.61, "O3": -1.6, "O4": -1.59, "O5": -1.61, "O6": -1.61, "O7": -1.61, "O8": -1.61, "O9": -1.61}, "mean_basin_volumes_Å3": {"Ca": 11.9, "Mg": 4.5, "P": 2.8, "O": 14.8, "F": 12.7}}, "structure": {"cell": {"a": 12.967, "b": 8.759, "c": 6.495, "beta": 95.39}, "sites": [["Ca", "2a", 0, 0, 0], ["Ca", "2b", 0, 0.4961, 0.5], ["Ca", "4c", 0.2452, 0.3225, 0.2443], ["Mg", "4c", 0.1249, 0.1586, 0.6235], ["Mg", "4c", 0.1278, 0.6594, 0.1227], ["P", "2a", 0, 0.3388, 0], ["P", "2b", 0, 0.8383, 0.5], ["P", "4c", 0.2483, 0.4801, 0.7475], ["O", "2a", 0, 0.7456, 0], ["O", "4c", 0.0604, 0.4384, 0.1675], ["O", "4c", 0.0605, 0.9389, 0.6664], ["O", "4c", 0.0766, 0.7312, 0.4017], ["O", "4c", 0.0789, 0.2325, 0.9073], ["O", "4c", 0.1704, 0.0851, 0.3404], ["O", "4c", 0.1695, 0.5893, 0.8358], ["O", "4c", 0.1894, 0.3798, 0.5783], ["O", "4c", 0.1962, 0.8779, 0.0832], ["F", "2b", 0, 0.242, 0.5], ["F", "4c", 0.2489, 0.0756, 0.7506]], "relaxed_in": "r²SCAN", "starting_structure": "a calculated one from the Alexandria database"}, "ground_state": {"method": "r²SCAN", "program": "our DFT code", "energy_above_hull_meV_per_atom": 38, "magnetic_order": "ferromagnetic", "kind_of_order_is_decided_in_this_method": false}, "notes_on_the_results": {"notes": ["The remaining notes are on the crystal's structure and ground state.", "The magnetic order is undecided, since the lowest states are too close to rank with confidence."]}, "run_times": {"this_property": ["Our DFT code, r²SCAN single point with Bader charges (32 atoms, 144 k-points, spin-polarised): 1.8 min on 16 vCPUs (AMD EPYC)."]}}